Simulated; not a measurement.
{"step": "MoOCl3* + B* → MoOCl2* + BCl*", "covered_by": "B*, 26 in the cell, or 23.2 a nm²", "face": "Mo(110)", "about": "Part of a network of reactions for the thermal atomic layer deposition of Mo on itself. The slab was cut from the crystal at rev-vdW-DF2's lattice (a = 3.149 Å), and is 6.7 Å thick, with its lowest 50% of atoms held. In rev-vdW-DF2's tests of this slab with Cl, CO and an adatom, a finer k-mesh than the energies' moved an energy of adsorption by up to 0.03 eV (1.5%), a wider cell (where the site was the same) by 0.02 eV (0.8%), and more held layers by 0.02 eV (0.9%), where the percentages are of those energies' mean size. ", "method": "Plane-wave PAW DFT in our DFT code. rev-vdW-DF2 made the structures and vibrations, from starts that learned potentials proposed, and r²SCAN+rVV10, optB88-vdW and RPBE are single points on those structures. optB88-vdW is close kin to rev-vdW-DF2, so their agreement shows little. RPBE has no dispersion, so it binds large fragments too weakly, to the slab and to each other. A star marks what is adsorbed. Energies are electronic, with no zero-point energy unless they say so. PET-MAD ran with D3 dispersion. The slab is Mo64, with its lowest 32 atoms held, in a cell of 1.12 nm² by 25 Å, with a dipole correction. Its k-mesh is 2×2 shifted for structures and 3×3 for energies, which are extrapolated from a Gaussian smearing of 0.2 eV. Each energy had a search for lower electronic states. rev-vdW-DF2's also tested for a magnet, and the other methods have spin only where it found one. In a bond or a structure the slab's atoms are marked (s) and the layer's (l), and z is from the slab's highest atom under the layer alone. Atoms count as bonded within 1.22 times the sum of their covalent radii plus 0.1 Å, and hollows of different stacking aren't told apart. Wavenumbers are with the slab held still, so by the reduced mass the stretch of a bond to one of its atoms is too low, by up to about half where that atom is much the lighter. The layer is held still too, so the stretch of a heavy atom's bond to one of its light atoms can be several times too low. The layer serves as the surface. Its atoms stay near their places in the lowest arrangement found in which all touch the slab, and none of the slab's moves by over about 1.8 Å. Each energy is taken against that layer alone. Whatever the equation names is added to the whole layer. Whether such a layer would form, or last at a process's temperature, isn't tested here. Each reactant and product is at its lowest found, in a cell of its own with the whole layer.", "the_layer_alone_in_rev-vdW-DF2": {"copies_by_their_bonds": {"B to 3 Mo": 22, "B to 4 Mo": 4}, "contacts_of_bonding_length_between_copies": {"B–B": 40}}, "search": "The learned potential PET-MAD began 18 scans and 40 guesses with the bonds half made, and refined the lowest. DFT tried 3 of its lowest paths, and a lower one may exist. Moves between sites are taken to be faster than the step.", "known_errors": ["Against 15 barriers of small molecules on Ru, Rh, Ir and NiAl, derived from measurements (three are those of functionals that match molecular beams, one of them RPBE), the mean absolute error was 0.41 eV (46% of the mean size) in rev-vdW-DF2, 0.50 (55%) in r²SCAN+rVV10, 0.35 (39%) in optB88-vdW and 0.16 (18%) in RPBE. On average rev-vdW-DF2 put the 7 from the gas 0.56 eV (77%) too low, the 5 splittings on the surface 0.29 eV (31%) too low and the 3 recombinations 0.28 eV (22%) too high. In rev-vdW-DF2, 29 differences between them of over 0.2 eV (0.87 on average) were 58% off, and 86% had the right sign. So rev-vdW-DF2 missed our pass mark (0.2 eV and 25%, with differences under 50% off and 85% right in sign). RPBE met it. Trends between faces are barely tested. No measured case had a halogen, a precursor or a large ligand, or was on Mo or a silicide.", "In all 26 whole reactions that were checked against tabulated enthalpies (of metal halides, carbonyls and RuO₄), all four methods put the way from the gaseous precursor to the film too far uphill, by a mean 1.6 to 1.9 eV a molecule (47% to 57% of the mean size). Their spread doesn't show this error, and how it's shared among the steps is unknown.", "That check is of clean faces. Among spectators only two values were checked, water's binding among O on Ru and CO's barrier to burning among O on Rh (with 0.44 of a layer, against the measured 0.5), and the mean absolute error was 0.18 eV (20% of the mean size) in rev-vdW-DF2, 0.33 (37%) in r²SCAN+rVV10, 0.18 (21%) in optB88-vdW and 0.27 (30%) in RPBE. These are too few for a pass.", "A lower arrangement may exist. A fragment that is no step's reactant has seldom had such a start.", "Of 161 random states and tops on covered faces, a search twice as long from another seed found one lower by over 0.1 eV for 29 (18%), by 1.12 eV at most, and only a higher one for 25. It found one for 1 of the 2 that had none.", "In 14 random cases with no spin in the narrower cells, VASP's r²SCAN+rVV10 gave the saddles' heights over their two ends within 0.008 eV of this program's on average (1.0% of their mean size), and 0.04 eV at worst."], "outcome": "The top is a saddle that was converged on DFT's forces, with a negative curvature along its mode. DFT relaxations from its two sides gave the structures before and after it. Those could stop at 0.05 eV/Å, so either may be a shelf and no true minimum.", "top_above_the_reactants_eV": {"covered": {"rev-vdW-DF2": 0.88, "r²SCAN+rVV10": 1.14, "optB88-vdW": 0.81, "RPBE": 0.88, "range": "0.33 eV, 36% of their mean size (0.33 eV without RPBE)"}}, "rates": {"about": "By transition-state theory, at kT/h over the highest in free energy of the top and the two sides, with no tunnelling, diffusion or count of equivalent paths. Where two fragments meet, a constant is per site, and is to be multiplied by both coverages. The adsorbate's atoms vibrate harmonically on a rigid slab, with imaginary modes and those under 50 cm⁻¹ raised to that, which understates the entropy of what is loosely bound. They leave out the layer's own vibrations and the entropy of its arrangements. The products apart have no energy here, so no rise to them is counted.", "°C": [200, 300, 400], "forward": {"rev-vdW-DF2_zero_point_change_to_the_top_eV": -0.05, "rev-vdW-DF2_prefactor_over_the_top_at_300_°C_per_s": "1.2e+13", "log10_rate_constant_per_s": {"rev-vdW-DF2": [4.2, 5.8, 6.9], "r²SCAN+rVV10": [1.4, 3.5, 5.0], "optB88-vdW": [5.0, 6.4, 7.5], "RPBE": [4.1, 5.7, 6.9], "range": [3.6, 2.9, 2.5], "range_without_RPBE": [3.6, 2.9, 2.5]}}}, "in_rev-vdW-DF2": {"apart": {"MoOCl3*": "Mo to 6 B and 1 Mo; Cl to 1 B (×2); O to 2 B", "B*": "B to 6 B and 1 Mo", "BCl*": "B to 6 B and 1 Mo"}, "along_the_path": {"before": {"eV_against_the_top_on_the_structures_mesh": -0.36, "parting_Mo1–Cl2_Å": 2.37, "forming_Cl2–B6_Å": 3.26, "bonded": "Mo to 6 B and 1 Mo; Cl to 1 B; O to 2 B; B to 4 B and 3 Mo"}, "top": {"eV_against_the_top_on_the_structures_mesh": 0.0, "parting_Mo1–Cl2_Å": 2.72, "forming_Cl2–B6_Å": 2.15, "bonded": "Mo to 6 B and 1 Mo; Cl to 1 B; O to 2 B; B to 4 B and 3 Mo"}, "after": {"eV_against_the_top_on_the_structures_mesh": -0.24, "parting_Mo1–Cl2_Å": 3.56, "forming_Cl2–B6_Å": 1.84, "bonded": "Mo to 6 B and 1 Mo; Cl to 1 B; O to 2 B; B to 4 B and 3 Mo"}}, "at_the_top": {"bonds_to_the_slab_Å": {"Mo1–B(l)": [2.14, 2.2, 2.28, 2.46, 2.6, 2.74], "Mo1–Mo(s)": [3.21], "Cl4–B(l)": [1.89], "O5–B(l)": [1.48, 1.49], "B6–B(l)": [1.84, 1.86, 1.87, 1.94], "B6–Mo(s)": [2.48, 2.51, 2.58]}, "own_bonds_Å": {"Mo1–Cl2": 2.72, "Mo1–Cl3": 2.26, "Mo1–Cl4": 2.57, "Mo1–O5": 2.09, "Cl2–B6": 2.15}, "bader_charge_e": -1.36, "bader_charges_e": {"Mo1": 1.41, "Cl2": -0.43, "Cl3": -0.44, "Cl4": -0.54, "O5": -1.49, "B6": 0.14}, "work_function_eV": {"the_layer_alone": 5.95, "with_it": 5.67}, "wavenumbers_cm-1": "126i 52 93 106 142 153 174 190 220 232 313 318 400 449 484 499 529 652"}}, "notes": ["The equation's B* is a further atom on the whole layer, which is often bound more weakly than the layer's own, and its coverage isn't the layer's. Handing the same piece to the layer's own atoms is another step, the plain splitting.", "The clean face's top is no saddle."], "doubts": ["Some of these results are doubtful; see the notes after them."], "notes_on_the_results": {"doubts": ["In rev-vdW-DF2 1 of 5 starts of MoOCl3* on the clean face didn't stay as they were. The lowest of those became MoOCl2* + Cl*, 0.23 eV below the given state, which may be short-lived.", "On PET-MAD 60 of 64 starts of MoOCl3* on the clean face broke up, so it may split as it lands. Its state is only the lowest that stayed whole."]}, "run_times": ["a search for a fragment's layers with the learned potential PET-MAD (90 atoms): 1,291 s on 16 vCPUs (AMD EPYC).", "anneals by molecular dynamics, and relaxations with a learned potential, and not DFT (90 atoms): 108 s on one shared H100.", "relaxations with a learned potential, and not DFT (90 atoms): 1 s on one shared H100.", "rev-vdW-DF2 relaxation of a slab in our DFT code, 5 runs (90 atoms): 45 to 72 s each on 16 vCPUs (AMD EPYC).", "rev-vdW-DF2 single point on a slab in our DFT code, with a search for lower electronic states, 4 runs (90 to 96 atoms): 34 to 449 s each on 16 vCPUs (AMD EPYC, Intel Xeon).", "a search for a fragment's poses with the learned potential PET-MAD (95 atoms): 1,388 s on 16 vCPUs (Intel Xeon).", "a search for a step's saddles with the learned potential PET-MAD (96 atoms): 2,109 s on 16 vCPUs (AMD EPYC).", "rev-vdW-DF2 search for a saddle and its ends in our DFT code, with the learned potential PET-MAD choosing the steps (96 atoms): 872 s on 16 vCPUs (AMD EPYC).", "r²SCAN+rVV10 single point on a slab in our DFT code, with a search for lower electronic states, 2 runs (90 to 96 atoms): 199 to 268 s each on 16 vCPUs (AMD EPYC, Intel Xeon).", "optB88-vdW single point on a slab in our DFT code, with a search for lower electronic states, 2 runs (90 to 96 atoms): 79 to 87 s each on 16 vCPUs (Intel Xeon).", "RPBE single point on a slab in our DFT code, with a search for lower electronic states, 2 runs (90 to 96 atoms): 59 to 146 s each on 16 vCPUs (Intel Xeon).", "rev-vdW-DF2 force constants of an adsorbate by finite differences in our DFT code (96 atoms): 798 s on 16 vCPUs (AMD EPYC)."]}